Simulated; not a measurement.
{"formula": "SrS2O7", "space_group": "P-1", "property": "band gap", "method": {"name": "HSE06, without phonons or spin–orbit coupling, but for the values that name the coupling", "program": "dft"}, "notes": ["Coordinates of k are in the reciprocal axes of the conventional cell."], "values": {"band_gap_eV": 7.42, "gap_type": "indirect, but nearly direct", "valence_top_at": "zone-boundary point k = (0, 0.5, 0)", "conduction_bottom_at": "Γ", "least_direct_gap_eV": 7.45, "least_direct_gap_at": "Γ", "band_gap_with_spin_orbit_eV": 7.42}, "structure": {"cell": {"a": 5.542, "b": 7.751, "c": 9.45, "alpha": 93.94, "beta": 97.18, "gamma": 109.27}, "sites": [["Sr", "1a", 0, 0, 0], ["Sr", "1h", 0.5, 0.5, 0.5], ["S", "2i", 0.0018, 0.6485, 0.2661], ["S", "2i", 0.3262, 0.7289, 0.8148], ["O", "2i", 0.0764, 0.7949, 0.1769], ["O", "2i", 0.1439, 0.3187, 0.6245], ["O", "2i", 0.122, 0.8065, 0.8165], ["O", "2i", 0.2072, 0.5814, 0.3176], ["O", "2i", 0.2034, 0.5169, 0.8519], ["O", "2i", 0.407, 0.7169, 0.6756], ["O", "2i", 0.4637, 0.1958, 0.0665]], "relaxed_in": "r²SCAN", "starting_structure": "a guess, made by putting other elements into another crystal's structure, and relaxing or resizing it with learned potentials"}, "ground_state": {"method": "r²SCAN", "program": "dft", "energy_above_hull_meV_per_atom": 16, "band_gap_eV": 6.36, "magnetic_order": "none"}, "notes_on_the_results": {"notes": ["Spin–orbit coupling doesn't change the gap in r²SCAN on this structure, and so is taken not to change HSE06's."], "on_the_method": {"known_error": "In our tests on 19 crystals other than halides to which it gave over 6 eV, HSE06 missed the measured gap, mostly an edge of absorption, by 0.65 eV on average, and was usually too narrow."}}, "run_times": {"this_property": ["HSE06 single point with band energies (20 atoms, 18 k-points, bands at 7 k-points): 22 s on 16 vCPUs (AMD EPYC).", "r²SCAN+SOC single point with band energies (20 atoms, 24 k-points, with a search for the band edges over many further k-points): 19 s on 16 vCPUs (AMD EPYC).", "Together these used 11 vCPU-minutes.", "Of these, the runs added for a study of the band edges with spin–orbit coupling (methods run: r²SCAN+SOC) used 5.1 vCPU-minutes.", "A calculation may also rest on runs that weren't added for it."]}}